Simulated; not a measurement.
{"formula": "La6IrP2S3", "space_group": "C2/m", "property": "Bader charges", "method": {"name": "r²SCAN+rVV10, with Bader's analysis of the density", "program": "our DFT code", "known_error": "In our tests on over 100 crystals, our DFT code's and VASP's mean charges of an element differed by 0.01 e in the median, and by about 0.3 e at most, in perchlorates, where our DFT code's match a calculation with all the electrons."}, "notes": ["Sites are numbered by element in the order of the structure's list, and are given only where an element's atoms differ by 0.05 e or more.", "A Bader charge is not an oxidation state: in a salt it's usually smaller, and in an alloy it also counts how the atoms share the space.", "Our own script averages the atoms' charges, and gives any maximum of the density on a bond between two like atoms of a non-metal or metalloid to those atoms.", "Electrons between the atoms, as in an electride, count as an atom's unless the density has a maximum there.", "The values leave out spin–orbit coupling."], "values": {"mean_charges_e": {"La": 1.63, "Ir": -1.84, "P": -1.8, "S": -1.45}, "charges_of_unlike_sites_e": {"La1": 1.62, "La2": 1.66, "La3": 1.61}, "mean_basin_volumes_Å3": {"La": 22.2, "Ir": 32.8, "P": 31.2, "S": 29.4}}, "structure": {"cell": {"a": 18.281, "b": 4.191, "c": 8.495, "beta": 103.32}, "sites": [["La", "4i", 0.1612, 0, 0.0853], ["La", "4i", 0.1685, 0, 0.5817], ["La", "4i", 0.4996, 0, 0.7561], ["Ir", "2a", 0, 0, 0], ["P", "4i", 0.3339, 0, 0.6642], ["S", "2c", 0, 0, 0.5], ["S", "4i", 0.3306, 0, 0.166]], "relaxed_in": "r²SCAN+rVV10", "starting_structure": "a calculated one from the Alexandria database"}, "ground_state": {"method": "r²SCAN+rVV10", "program": "our DFT code", "energy_above_hull_meV_per_atom": 38, "magnetic_order": "none"}, "run_times": {"this_property": ["Our DFT code, r²SCAN+rVV10 single point with Bader charges (12 atoms, 288 k-points): 14 s on 16 vCPUs (AMD EPYC)."]}}